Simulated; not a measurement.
{"formula": "Rb3Ag2FeF9", "space_group": "P-3m1", "property": "magnetic ground state among collinear orders", "method": {"name": "r²SCAN+U (U = 2.5 eV on Fe)", "program": "dft", "known_error": "On oxides and halides with a U in our tests, it told rightly whether a magnet has a net moment or is an antiferromagnet in 158 of 184, missed measured ordered moments by 0.3 μB on average, and gave an order to 10 of 11 that really have none. Its competing phases and elements may have used any of our builds. Put on one zero, their energies agreed within 0.13 meV per atom in nine of ten, but about one magnetic run in fifty ended in another state."}, "notes": ["The moments are spins alone, and a site's is that within a sphere whose radius is about 0.4 of its atom's shortest bond.", "A label such as F1 counts that element's sites, in the structure's order.", "The polarisation is averaged over about 0.1 eV."], "caution": "Some of these results are doubtful; see the notes after them.", "structure": {"cell": {"a": 6.119, "c": 7.535}, "sites": [["Rb", "1a", 0, 0, 0], ["Rb", "2d", "1/3", "2/3", 0.3129], ["Ag", "2d", "1/3", "2/3", 0.8218], ["Fe", "1b", 0, 0, 0.5], ["F", "3e", 0.5, 0, 0], ["F", "6i", 0.1501, 0.8499, 0.6475]], "relaxed_in": "r²SCAN+U (U = 2.5 eV on Fe)", "starting_structure": "a calculated one from the Alexandria database"}, "values": {"magnetic_order": "ferrimagnetic", "kind_of_order_is_decided_in_this_method": true, "net_moment_μB_per_formula_unit": 4.0, "magnetisation_T": 0.19, "site_moments_μB": {"Ag": -0.28, "Fe": 4.04, "F1": -0.09, "F2": 0.07}, "spin_polarisation_at_fermi_level_percent": 100, "whole_band_gap_of_the_insulating_spin_eV": 2.1, "list_of_orders": [{"order": "parallel spins on Fe with Ag opposed", "energy_meV_per_magnetic_atom": -104}, {"order": "spins opposed in 2/3 of the Fe–Fe pairs at 6.12 Å and all at 7.54 Å", "energy_meV_per_magnetic_atom": -14.1}, {"order": "parallel spins", "energy_meV_per_magnetic_atom": 0}, {"order": "spins opposed in 2/3 of the Fe–Fe pairs at 6.12 Å and none at 7.54 Å", "energy_meV_per_magnetic_atom": 7.3}]}, "ground_state": {"method": "r²SCAN+U", "program": "dft", "energy_above_hull_meV_per_atom": 10}, "notes_on_the_results": {"notes": ["By their coarse meshes of k-points, the list's energies can be several meV off.", "The pairs that F bridges at over 140° are Ag–F–Fe at 4.28 Å (179°), all opposed; and Ag–F–Ag at 4.44 Å (180°), all parallel.", "This is the lowest state found from 15 collinear starts. The list's distances and energies, per Fe, are from rougher runs with fewer k-points, on the structure relaxed from parallel spins. With the two compared states relaxed and with the full k-points, the best other state whose large spins aren't parallel lies 57 meV per Fe higher. The list leaves out further states, from +42 up.", "The Fe ions lie on a symmetry axis and, by a rough count from the net moment, may have their d level partly filled. Uniform strains that split it led to no clearly lower state, but no run started from a Jahn–Teller distortion that alternates from ion to ion. So r²SCAN+U could have missed a gap that needs such a distortion, or an order of the orbitals or charges.", "The electrons with a U may settle in several states, and this is the lowest that a search found in this cell.", "The ground state's Fermi level lies about 0.3 eV below a gap of about 1.4 eV, with 1 hole between them for every 15 atoms. It is a half-metal, with its gap in the minority spin.", "The crystal comes out as a metal with its U, which suits insulators: a U favours moments, and an order of charges or orbitals that would open a gap can be missed."]}}